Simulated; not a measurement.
{"formula": "Rb2K3PuO6", "space_group": "C2/m", "property": "band gap", "method": {"name": "HSE06, without phonons or spin–orbit coupling", "program": "dft", "known_error": "We have no test on such magnets, and in our tests on four magnetic dioxides of actinides HSE06 missed the measured gap by 0.3 eV on average."}, "notes": ["The least direct gap is taken within one spin.", "HSE06's band edges were sought on its k-mesh, at points where the ground state's bands lie at or near their edges, and where its own levels pointed to a narrower gap. So a place that symmetry doesn't fix is usually taken from those bands, and is only rough.", "Spin–orbit coupling, which is left out, splits a partly filled f shell, and may change this gap markedly.", "Coordinates of k are in the reciprocal axes of the conventional cell.", "The remaining notes are on the crystal's structure and ground state.", "A partly filled 5f shell has several states in r²SCAN, and a calculation can end in one that is up to 0.1 eV per atom above the lowest, with another gap and another ranking of the magnetic orders.", "r²SCAN puts the filled 5f levels of plutonium too high and the empty ones too low, so the real gap may be much wider than r²SCAN's, as it was by 1.5 to 2 eV in our tests of three dioxides.", "r²SCAN can choose the wrong magnetic order, or give one to a crystal that really has none."], "caution": "The crystal's structure or ground state is in some doubt; see the notes after the results.", "values": {"band_gap_eV": 3.51, "gap_type": "indirect, but nearly direct", "valence_top_at": "near k = (0.33, 0.33, 0.25)", "conduction_bottom_at": "zone-boundary point k = (0, 1, 0)", "least_direct_gap_eV": 3.53, "least_direct_gap_at": "zone-boundary point k = (0, 0, 0.5)", "band_gap_with_spin_orbit_eV": null}, "structure": {"cell": {"a": 6.741, "b": 11.561, "c": 6.341, "beta": 111.76}, "sites": [["Rb", "4g", 0, 0.1668, 0], ["K", "2c", 0, 0, 0.5], ["K", "4h", 0, 0.3377, 0.5], ["Pu", "2b", 0, 0.5, 0], ["O", "4i", 0.322, 0, 0.1923], ["O", "8j", 0.1901, 0.3765, 0.2047]], "relaxed_in": "r²SCAN", "starting_structure": "a calculated one from the Alexandria database"}, "ground_state": {"method": "r²SCAN", "program": "dft", "energy_above_hull_meV_per_atom": 11, "band_gap_eV": 2.34, "band_gap_with_spin_orbit_eV": 1.8, "magnetic_order": "ferromagnetic", "kind_of_order_is_decided_in_this_method": false}, "notes_on_the_results": {"notes": ["Both edges belong to the majority spin.", "HSE06 with spin–orbit coupling isn't set up here for magnets. The change that the coupling makes in r²SCAN would leave a gap of 2.97 eV, but what it does to this partly filled shell there needn't hold in HSE06.", "The remaining notes are on the crystal's structure and ground state.", "The ground state's moments on plutonium are the spins alone, without the orbital moments that spin–orbit coupling brings. The real moments on plutonium, and their order, may be quite different, or they may vanish.", "The magnetic order is undecided, since the lowest states are too close to rank with confidence."]}, "run_times": {"this_property": ["HSE06 single point with band energies, 2 runs (12 atoms, 36 k-points, bands at 4 k-points, spin-polarised): 3.0 to 3.1 min each on 16 vCPUs (Intel Xeon).", "PBEsol+U single point, 2 runs (12 atoms, 18 k-points, spin-polarised): 12 to 14 s each on 4 vCPUs (Intel Xeon).", "PBEsol+U search for the lowest filling of the orbitals (12 atoms, 18 k-points, spin-polarised, light settings): 77 s on 4 vCPUs (Intel Xeon).", "Together these used 1.8 vCPU-hours."]}}